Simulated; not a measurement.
{"formula": "SrCaCu2", "space_group": "Amm2", "property": "relaxed structure and formation energy", "method": {"name": "r²SCAN", "program": "dft", "known_error": "On alloys and other crystals with few anions or none in our tests, it missed measured formation enthalpies by 0.05 eV per atom and volumes by 1.5% on average. Its competing phases and elements may have used any of our builds. Put on one zero, their energies agreed within 0.13 meV per atom in nine of ten, but about one magnetic run in fifty ended in another state."}, "notes": ["A learned potential took the relaxation's first steps, and DFT finished it. No distortion of lower symmetry was looked for, except any that an order of spins or orbitals brings, so the crystal may be unstable against one.", "The hull is built from a list of measured and predicted phases of these elements, in the same method. Most of those were relaxed by a learned potential and then loosely by DFT, which in a few left the potential's cell as it was.", "In our tests the cohesive energies of 22 transition metals missed by 0.4 eV per atom on average, and a compound carries its elements' errors in proportion.", "The states at the Fermi level are averaged over about 0.1 eV.", "A label such as Cu1 counts that element's sites, in the structure's order.", "The formation energy is relative to fcc Sr (ferromagnetic in r²SCAN, unlike the real metal; the moments lower that metal by about 8 meV per Sr atom), fcc Ca and fcc Cu."], "values": {"formation_energy_eV_per_atom": -0.06, "energy_above_hull_meV_per_atom": 32, "cohesive_energy_eV_per_atom": 2.98, "band_gap_eV": 0.0, "states_at_fermi_level_per_eV_per_atom": 0.56, "unenhanced_sommerfeld_coefficient_mJ_per_K2_per_mol_of_atoms": 1.32, "density_g_per_cm3": 4.07, "volume_Å3_per_atom": 25.98, "magnetic_order": "none", "dimensions_of_bonding": 3, "is_polar": true, "nearest_neighbours_Å": {"Cu–Cu": 2.46, "Ca–Cu": 2.98, "Sr–Cu": 3.14}, "neighbours": {"Sr": "7 Cu (2 at 3.14, 4 at 3.23 and 1 at 3.34 Å) and 6 Ca (2 at 3.81 and 4 at 3.92 Å)", "Ca": "7 Cu (2 at 2.98, 4 at 3.16 and 1 at 3.57 Å) and 6 Sr (2 at 3.81 and 4 at 3.92 Å)", "Cu1": "2 Cu at 2.46 Å (121° apart), 3 Sr (2 at 3.14 and 1 at 3.34 Å) and 4 Ca at 3.16 Å", "Cu2": "2 Cu at 2.46 Å (121° apart), 3 Ca (2 at 2.98 and 1 at 3.57 Å) and 4 Sr at 3.23 Å"}, "lowest_mixture_of_other_formulas": [{"formula": "CaCu", "space_group": "P2_1/m", "share_of_atoms": 0.5, "formation_energy_eV_per_atom": -0.108, "structure_is_from": "the Materials Project"}, {"formula": "SrCu", "space_group": "P6_3/mmc", "share_of_atoms": 0.5, "formation_energy_eV_per_atom": -0.076, "structure_is_from": "the Materials Project"}], "energy_above_that_mixture_meV_per_atom": 32}, "structure": {"cell": {"a": 4.297, "b": 4.298, "c": 11.255}, "sites": [["Sr", "2a", 0, 0, 0], ["Ca", "2b", 0.5, 0, 0.2798], ["Cu", "2a", 0, 0, 0.7037], ["Cu", "2b", 0.5, 0, 0.5967]], "relaxed_in": "r²SCAN", "before_relaxation": {"source": "a calculated one from the Alexandria database", "space_group": "Amm2", "cell": {"a": 4.257, "b": 4.268, "c": 11.629}, "sites": [["Sr", "2a", 0, 0, 0], ["Ca", "2b", 0.5, 0, 0.2791], ["Cu", "2a", 0, 0, 0.7079], ["Cu", "2b", 0.5, 0, 0.5931]]}}, "notes_on_the_results": {"notes": ["Another structure of this formula, one built by analogy with a form of SrNiCu₂, in space group R3m, lies 23 meV per atom below the crystal. That structure has a formation energy of −0.083 eV per atom and 28.8 Å³ per atom, and is listed with 4 atoms in its primitive cell. On its own mesh of k-points, that structure's gap is zero in r²SCAN.", "The relaxed crystal is itself among the listed phases, one from Alexandria.", "No lower state came from starting with parallel spins."]}, "run_times": {"relaxation_and_ground_state": ["The learned potential PET-MAD, first guess at the structure, which DFT may not use (4 atoms): 10 s on 4 vCPUs (AMD EPYC).", "r²SCAN single point, 4 runs (4 atoms): from 6 s (288 k-points, light settings) to 21 s (120 k-points, spin-polarised) on 4 vCPUs (Intel Xeon), summing to 55 s.", "r²SCAN relaxation (4 atoms, 420 k-points, 6 steps): 20 s on 4 vCPUs (Intel Xeon).", "r²SCAN relaxation (4 atoms, 2,112 k-points, 6 steps): 69 s on 16 vCPUs (Intel Xeon).", "r²SCAN single point with band energies (4 atoms, 480 k-points, bands at 354 k-points): 22 s on 4 vCPUs (Intel Xeon).", "Together these used 26 vCPU-minutes."]}}